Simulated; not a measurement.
{"material": "amorphous SiO₂/largely crystalline HfO₂ with an oxide layer of 75% Ba and 25% B", "family": "dipole layers between amorphous silica and largely crystalline hafnia", "design": {"dopant": "B", "codopant": "Ba", "share": 75}, "added_cations_1e14_per_cm2": {"B": 1.81, "Ba": 5.44}, "method": "Learned potentials made this structure. NEP89 quenched the two films, and PET-MAD relaxed them, and then, with every mass set to 25 u, melted the middle of the stack at 5000 K, held it at 3200 K for 4.5 ps, cooled it to 1400 K in 9 ps and then to 100 K, and relaxed it. r²SCAN at 500 eV (PAW, Γ point, dipole correction) then relaxed it for up to 12 steps, towards 0.12 eV/Å. Atoms tagged 0 stayed where the potentials put them, and those tagged 2 moved as one body. The undoped stacks' and crystalline oxides' values were calculated beforehand in the DFT code, with the same PAW files. A threshold shift is the vacuum step of a blank, which is the same stack with a layer of HfO₂, less this stack's.", "check_against_measurements": "This method missed its check: for six elements, differences between mean shifts were 0.32 V off, where 0.25 was allowed and predicting no change gives 0.44. That supports a large change's direction, and not its size. The other quantities are unchecked. No measured shift was compared for B. No measured shift was compared for Ba.", "limits": "There is no silicon channel, gate metal or fixed charge, and the layer was put at the interface by hand. The potentials have no explicit long-range electrostatics. PET-MAD's energies favour large dipoles more than r²SCAN's do, so it probably exaggerates differences between layers. The slab's free faces can set its gap. The melt's height is fixed by an assumed volume for each oxide, which the added thickness mostly repeats.", "note": "This is one small glass. Its step scatters from glass to glass by 0.6 to 1.2 V, depending on the layer, so only the mean of many is a prediction. A state's shares are as the DFT code divides it among the atoms, and another division would give other shares.", "zero_of_the_shifts": "The blank only adds HfO₂ to HfO₂, which should shift nothing, yet its vacuum step lies 0.26 ± 0.05 V from that of the stack with no layer, for an unknown cause. So the zero of these shifts is unsure by about that much, and those from the blank were mostly more negative than the measured ones.", "threshold_shift_of_all_cells_V": {"mean": -1.201, "standard_error": 0.093, "cells": 127, "mean_from_the_stack_with_no_layer": -0.94}, "r2SCAN": {"vacuum_step_hafnia_less_silica_eV": -0.475, "slab_gap_eV": 3.945, "highest_filled_state_shares": {"O": 0.92, "Si": 0.0, "Hf": 0.06, "Ba": 0.02, "B": 0.0}, "lowest_empty_state_shares": {"O": 0.69, "Si": 0.2, "Hf": 0.02, "Ba": 0.08, "B": 0.02}, "threshold_shift_V": -0.696, "largest_force_left_eV_per_angstrom": 0.054, "dopants": {"B": {"effective_coordination_number": 2.47, "oxygen_bond_angstrom": 1.319, "share_of_its_oxygens_on_Si": 0.0, "share_of_its_oxygens_on_Hf": 0.4}, "Ba": {"effective_coordination_number": 5.21, "oxygen_bond_angstrom": 2.664, "share_of_its_oxygens_on_Si": 0.32, "share_of_its_oxygens_on_Hf": 0.64}}, "Si_O_Si_bridges": 46, "oxygens_on_one_Si": 4, "O_O_bonds": 0}, "structure_from_the_learned_potentials": {"cell_angstrom": [10.5, 10.5, 29.0], "elements": "O O O O O Si Si O O O O O O O Si O O Si O O O Si Si Si Si O O Si O O O Si O Si O O O O O O O Si O O O Si O Si O O Si Si O O Si O Si O O Si Si O O O Si O Si O O Si O Si Hf Hf Hf Hf Hf O O O O Hf O O Hf O Hf Hf Hf O O O O Hf O Hf O O O O O O O O O O O O O O O Hf Hf O Hf O Hf O O O Hf O Hf O O O O Hf O Hf O Hf Hf Hf O O O O O O O O O Hf O O Ba Ba O B Ba O B O O O Ba Ba O O Ba", "tags": "11101111001111100001111010001011000001101101100001000001001011000110000121212121212221212211122211122221221121121221221211112211111121221221221111111111111111111", "positions_angstrom": [[3.051, 8.825, 12.504], [2.554, 7.599, 10.222], [2.114, 4.829, 9.907], [6.349, 4.383, 5.558], [6.796, 8.914, 9.221], [3.536, 7.623, 11.519], [2.41, 4.906, 11.5], [5.083, 7.984, 11.181], [3.03, 7.819, 5.91], [0.044, 4.913, 8.288], [10.386, 0.326, 9.704], [6.12, 4.166, 14.021], [6.139, 2.724, 10.077], [1.19, 5.107, 12.532], [2.597, 10.218, 11.825], [4.617, 9.996, 6.078], [5.6, 1.878, 5.564], [1.66, 4.864, 8.344], [2.139, 3.711, 7.312], [3.467, 6.08, 11.978], [10.118, 7.226, 12.151], [9.006, 3.3, 11.154], [2.464, 8.845, 9.18], [7.954, 4.515, 5.822], [6.46, 7.814, 10.389], [3.749, 8.804, 8.259], [10.024, 2.492, 7.244], [2.183, 3.877, 5.691], [9.623, 4.804, 11.154], [4.959, 3.397, 7.637], [1.076, 0.096, 12.222], [10.118, 5.62, 12.46], [3.728, 3.622, 5.261], [8.817, 10.15, 5.958], [9.662, 0.844, 5.226], [1.021, 2.878, 5.096], [1.15, 9.013, 8.256], [7.8, 3.348, 12.193], [6.378, 6.575, 9.283], [2.187, 6.271, 7.749], [1.506, 2.116, 10.684], [3.098, 2.181, 10.92], [5.723, 0.973, 8.036], [9.613, 8.37, 9.747], [2.61, 10.085, 10.202], [6.803, 7.678, 8.109], [1.872, 5.429, 5.283], [10.202, 9.527, 8.74], [5.679, 7.827, 6.94], [3.572, 1.013, 12.011], [5.149, 3.364, 6.009], [10.038, 2.383, 5.616], [9.385, 9.998, 7.459], [8.171, 4.303, 7.437], [5.798, 0.552, 6.454], [3.748, 2.066, 9.478], [9.48, 3.697, 8.185], [8.848, 3.365, 5.076], [9.76, 1.98, 11.768], [4.233, 8.568, 6.745], [9.154, 8.299, 11.34], [8.978, 3.03, 9.56], [7.244, 10.468, 6.075], [8.555, 5.945, 5.305], [9.135, 7.288, 6.025], [3.348, 3.586, 11.74], [5.248, 2.315, 8.845], [8.223, 7.359, 7.384], [0.26, 7.228, 6.202], [1.817, 6.752, 6.238], [8.934, 8.699, 5.223], [0.347, 1.027, 11.068], [0.994, 1.436, 23.488], [5.056, 4.944, 19.874], [3.589, 3.187, 22.403], [10.401, 8.494, 19.674], [8.837, 6.686, 22.38], [2.049, 6.002, 16.546], [2.473, 4.935, 22.108], [6.626, 8.801, 18.723], [7.718, 4.937, 22.095], [2.732, 3.17, 18.314], [4.96, 3.191, 23.877], [7.402, 10.181, 23.913], [6.254, 1.435, 23.499], [9.292, 3.162, 20.177], [3.59, 6.688, 22.4], [10.196, 5.108, 19.814], [8.835, 10.186, 22.379], [2.146, 3.184, 23.924], [7.344, 6.84, 16.542], [0.983, 6.756, 20.018], [3.778, 8.322, 18.208], [6.254, 4.936, 23.497], [10.204, 3.186, 23.855], [0.999, 4.934, 23.49], [8.382, 1.847, 14.574], [9.25, 5.265, 13.761], [1.256, 1.949, 18.615], [4.999, 1.443, 21.918], [5.0, 8.437, 21.916], [7.403, 6.687, 23.911], [2.145, 6.687, 23.917], [3.982, 4.992, 18.214], [7.719, 8.436, 22.092], [10.246, 1.44, 21.898], [5.0, 7.527, 14.137], [6.366, 3.489, 19.651], [10.247, 8.44, 21.9], [6.119, 9.746, 14.524], [6.222, 6.501, 19.66], [6.256, 8.434, 23.495], [7.748, 7.043, 18.407], [7.402, 3.188, 23.913], [0.998, 8.438, 23.488], [3.726, 6.665, 20.276], [3.588, 10.19, 22.4], [4.958, 10.19, 23.872], [9.244, 8.326, 18.023], [2.144, 10.187, 23.921], [5.142, 1.526, 19.704], [9.004, 6.806, 20.271], [7.88, 3.107, 18.289], [9.219, 1.62, 17.944], [10.205, 6.688, 23.854], [4.958, 6.688, 23.876], [1.115, 10.179, 19.724], [5.058, 8.334, 19.748], [6.655, 1.354, 18.501], [2.468, 10.058, 18.171], [1.404, 4.66, 18.843], [2.405, 6.618, 18.545], [8.836, 3.187, 22.38], [10.214, 1.274, 19.702], [2.471, 1.439, 22.105], [10.247, 4.935, 21.902], [1.792, 10.458, 16.487], [2.474, 8.44, 22.107], [4.997, 4.941, 21.917], [1.303, 8.257, 18.084], [10.202, 10.192, 23.854], [7.718, 1.436, 22.102], [9.103, 10.155, 20.258], [7.918, 3.733, 14.517], [3.831, 1.392, 18.198], [3.799, 3.158, 20.222], [5.899, 4.756, 11.547], [7.142, 0.801, 12.537], [4.234, 10.197, 20.204], [1.589, 4.708, 16.248], [0.402, 1.83, 15.686], [0.317, 4.485, 15.886], [5.546, 8.633, 14.343], [7.658, 7.526, 11.406], [8.981, 9.721, 11.971], [2.481, 3.62, 16.354], [10.106, 6.93, 15.851], [7.543, 10.248, 16.834], [7.408, 3.712, 16.489], [8.787, 5.082, 18.385], [5.086, 5.552, 15.834]]}, "structure_after_r2SCAN": {"cell_angstrom": [10.5, 10.5, 29.0], "elements": "O O O O O Si Si O O O O O O O Si O O Si O O O Si Si Si Si O O Si O O O Si O Si O O O O O O O Si O O O Si O Si O O Si Si O O Si O Si O O Si Si O O O Si O Si O O Si O Si Hf Hf Hf Hf Hf O O O O Hf O O Hf O Hf Hf Hf O O O O Hf O Hf O O O O O O O O O O O O O O O Hf Hf O Hf O Hf O O O Hf O Hf O O O O Hf O Hf O Hf Hf Hf O O O O O O O O O Hf O O Ba Ba O B Ba O B O O O Ba Ba O O Ba", "tags": "11101111001111100001111010001011000001101101100001000001001011000110000121212121212221212211122211122221221121121221221211112211111121221221221111111111111111111", "positions_angstrom": [[3.074, 8.806, 12.515], [2.527, 7.59, 10.216], [2.137, 4.816, 9.894], [6.349, 4.383, 5.558], [6.794, 8.944, 9.175], [3.539, 7.633, 11.492], [2.433, 4.915, 11.487], [5.054, 8.03, 11.085], [3.03, 7.819, 5.91], [0.044, 4.913, 8.288], [10.404, 0.327, 9.694], [6.086, 4.241, 13.968], [6.131, 2.71, 10.076], [1.22, 5.163, 12.509], [2.617, 10.208, 11.847], [4.617, 9.996, 6.078], [5.6, 1.878, 5.564], [1.66, 4.864, 8.344], [2.139, 3.711, 7.312], [3.502, 6.088, 11.945], [10.133, 7.276, 12.106], [9.053, 3.338, 11.138], [2.461, 8.846, 9.183], [7.954, 4.515, 5.822], [6.472, 7.881, 10.38], [3.749, 8.804, 8.259], [10.024, 2.492, 7.244], [2.183, 3.877, 5.691], [9.697, 4.83, 11.111], [4.959, 3.397, 7.637], [1.099, 0.065, 12.25], [10.154, 5.672, 12.418], [3.728, 3.622, 5.261], [8.817, 10.15, 5.958], [9.662, 0.844, 5.226], [1.021, 2.878, 5.096], [1.15, 9.013, 8.256], [7.832, 3.432, 12.148], [6.432, 6.599, 9.313], [2.187, 6.271, 7.749], [1.486, 2.071, 10.73], [3.077, 2.169, 10.931], [5.723, 0.973, 8.036], [9.593, 8.368, 9.718], [2.628, 10.066, 10.22], [6.803, 7.678, 8.109], [1.872, 5.429, 5.283], [10.202, 9.527, 8.74], [5.679, 7.827, 6.94], [3.589, 1.008, 12.01], [5.149, 3.364, 6.009], [10.038, 2.383, 5.616], [9.385, 9.998, 7.459], [8.171, 4.303, 7.437], [5.798, 0.552, 6.454], [3.728, 2.072, 9.48], [9.48, 3.697, 8.185], [8.848, 3.365, 5.076], [9.748, 1.992, 11.767], [4.233, 8.568, 6.745], [9.188, 8.37, 11.32], [8.986, 3.035, 9.555], [7.244, 10.468, 6.075], [8.555, 5.945, 5.305], [9.135, 7.288, 6.025], [3.336, 3.58, 11.743], [5.228, 2.308, 8.85], [8.223, 7.359, 7.384], [0.26, 7.228, 6.202], [1.817, 6.752, 6.238], [8.934, 8.699, 5.223], [0.309, 0.966, 11.115], [1.19, 2.13, 23.407], [5.214, 5.652, 19.805], [3.784, 3.88, 22.322], [10.574, 9.175, 19.565], [9.032, 7.38, 22.299], [2.156, 6.664, 16.478], [2.668, 5.628, 22.027], [6.792, 9.454, 18.644], [7.913, 5.631, 22.015], [2.933, 3.85, 18.26], [5.155, 3.884, 23.796], [7.597, 10.874, 23.832], [6.449, 2.128, 23.419], [9.468, 3.834, 20.085], [3.785, 7.382, 22.32], [10.373, 5.784, 19.726], [9.03, 10.88, 22.298], [2.341, 3.877, 23.844], [7.394, 7.36, 16.534], [1.146, 7.43, 19.884], [3.969, 8.998, 18.124], [6.45, 5.63, 23.416], [10.399, 3.879, 23.774], [1.194, 5.627, 23.409], [8.349, 1.982, 14.568], [9.254, 5.337, 13.694], [1.517, 2.537, 18.517], [5.194, 2.136, 21.837], [5.195, 9.13, 21.836], [7.598, 7.38, 23.83], [2.34, 7.38, 23.836], [4.145, 5.705, 18.144], [7.914, 9.129, 22.012], [10.442, 2.133, 21.818], [5.48, 7.561, 13.862], [6.521, 4.207, 19.474], [10.442, 9.134, 21.819], [6.548, 9.761, 14.452], [6.404, 7.195, 19.673], [6.451, 9.127, 23.414], [7.888, 7.699, 18.371], [7.598, 3.881, 23.832], [1.193, 9.131, 23.407], [3.886, 7.362, 20.192], [3.783, 10.883, 22.319], [5.154, 10.883, 23.791], [9.408, 8.93, 17.902], [2.339, 10.88, 23.84], [5.36, 2.229, 19.632], [9.176, 7.48, 20.181], [8.107, 3.731, 18.245], [9.468, 2.274, 17.869], [10.4, 7.381, 23.774], [5.154, 7.381, 23.796], [1.302, 10.85, 19.684], [5.223, 9.018, 19.675], [6.938, 1.984, 18.533], [2.696, 10.765, 18.131], [1.568, 5.288, 18.78], [2.571, 7.334, 18.426], [9.031, 3.881, 22.299], [10.442, 1.933, 19.644], [2.666, 2.132, 22.024], [10.442, 5.628, 21.821], [2.168, 11.18, 16.397], [2.669, 9.134, 22.026], [5.192, 5.634, 21.836], [1.501, 9.01, 18.025], [10.398, 10.886, 23.773], [7.913, 2.129, 22.021], [9.295, 10.842, 20.16], [7.903, 3.857, 14.421], [4.123, 2.142, 18.095], [3.98, 3.859, 20.152], [5.884, 4.782, 11.522], [7.199, 0.89, 12.49], [4.39, 10.897, 20.094], [1.803, 5.354, 16.151], [0.627, 2.426, 15.725], [0.572, 5.045, 15.718], [6.026, 8.637, 14.202], [7.652, 7.704, 11.437], [9.128, 9.825, 11.906], [2.737, 4.303, 16.291], [9.961, 7.262, 15.722], [7.75, 10.872, 16.768], [7.617, 4.179, 16.377], [8.994, 5.734, 18.258], [5.274, 5.837, 15.8]]}, "run_times": ["melt and quench of 2 cells with the learned potential PET-MAD, 64 runs (161 atoms): 2,412 to 5,776 s each on 4 vCPUs (AMD EPYC, Intel Xeon).", "r²SCAN relaxation, 127 runs (161 atoms): 145 to 1,361 s each on 16 vCPUs (AMD EPYC, Intel Xeon).", "HSE06 single point, 4 runs (161 atoms): 415 to 1,049 s each on 16 vCPUs (AMD EPYC, Intel Xeon)."]}